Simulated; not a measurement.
{"formula": "PbSe", "space_group": "P6_3/mmc", "property": "effective masses", "method": {"name": "r²SCAN+rVV10 without spin–orbit coupling or phonons, as the bare bands' conductivity masses, averaged over each edge's carriers at 300 K", "program": "The DFT code and BoltzTraP2 26.3.1", "known_error": "In our tests on two lead chalcogenides, of whose gaps spin–orbit coupling takes much, masses without it were about four times the measured ones or more."}, "notes": ["A carrier's mass is the harmonic mean over directions.", "The distance to the next band is the least at one k-point, among the states within 0.1 eV of the edge.", "The remaining notes are on the crystal's structure and ground state.", "Without spin–orbit coupling, the gap in r²SCAN+rVV10 of a compound of Pb, Bi or Po can be far wider than the real one, as it is in PbTe and Bi₂Te₃.", "With spin–orbit coupling a gap in r²SCAN+rVV10 is usually too narrow, so it needn't be nearer the real one than the gap without."], "caution": "Some of these results are doubtful; see the notes after them.", "values": {"electron_mass_mₑ": 0.15, "electron_masses_by_direction_mₑ": {"in the ab plane": 0.21, "along c": 0.09}, "electron_density_of_states_mass_mₑ": 0.3, "effective_density_of_conduction_states_at_300_K_per_cm3": 4.2e+18, "conduction_bottom_at": "M", "distance_to_the_next_conduction_band_eV": 1.57, "hole_mass_mₑ": 0.2, "hole_masses_by_direction_mₑ": {"in the ab plane": 0.18, "along c": 0.26}, "hole_density_of_states_mass_mₑ": 0.19, "effective_density_of_valence_states_at_300_K_per_cm3": 2e+18, "valence_top_at": "Γ", "distance_to_the_next_valence_band_eV": 0.87}, "measured": ["Measured on PbSe (NaCl type, Fm-3m): electron mass 0.3 m_e (300 K, density-of-states).", "Measured on PbSe (Fm-3m): electron mass 0.3 m_e (average weighted mass).", "Measured on PbSe (Fm-3m): electron mass 0.3 m_e (density-of-states).", "Measured on PbSe (Fm-3m): electron mass 0.07 m_e (300 K).", "Measured on PbSe (halite, Fm-3m): hole mass 0.34 m_e.", "Measured on PbSe (Fm-3m): hole mass 0.34 m_e (300 K).", "Measured on PbSe (Fm-3m): hole mass 0.34 m_e (weighted average)."], "structure": {"cell": {"a": 4.196, "c": 7.605}, "sites": [["Pb", "2c", "1/3", "2/3", 0.25], ["Se", "2a", 0, 0, 0]], "relaxed_in": "r²SCAN+rVV10", "starting_structure": "a calculated one from the Alexandria database"}, "ground_state": {"method": "r²SCAN+rVV10", "program": "dft", "energy_above_hull_meV_per_atom": 96, "magnetic_order": "none"}, "notes_on_the_results": {"notes": ["Spin–orbit coupling, which is left out, takes much of HSE06's gap, so the real masses may be far from these, and even several times lighter.", "With spin–orbit coupling HSE06 leaves little or no gap, so the real crystal may be a semimetal without these band edges.", "The remaining notes are on the crystal's structure and ground state.", "The crystal lies 96 meV per atom above another structure of this formula, a measured one (COD 9011360) in space group Fm-3m."]}, "run_times": {"this_property": ["r²SCAN+rVV10 single point with band energies, 6 runs (4 atoms, 256 k-points): from 5 s (bands at 56 k-points) to 10 s (bands at 320 k-points) on 4 vCPUs (AMD EPYC), summing to 44 s.", "BoltzTraP2, band interpolation and Boltzmann transport (4 atoms, 2 bands, 592 irreducible k-points): 45 s on 4 vCPUs (AMD EPYC).", "Together these used 5.9 vCPU-minutes."]}}